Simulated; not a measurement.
{"formula": "RbF", "space_group": "Fm-3m", "property": "the electronic and static permittivities, Born charges and optical vibrations at Γ", "method": {"name": "the dielectric response, starting from the crystal as relaxed in HSEsol", "program": "our DFT code", "run_in": "HSEsol", "as_run": ["Our DFT code calculated the response to a field and the vibrations at Γ by perturbation theory in HSEsol, for the relaxed crystal."], "by_quantity": ["birefringence: HSEsol, of the electrons alone, at long wavelengths; in size", "refractive index: HSEsol, of the electrons alone, at long wavelengths"], "in_general": "Perturbation theory gives the electronic permittivity and, except in most magnets, the Born charges. Where it can't take the ground state's functional, another stands in. Harmonic vibrations give the ions' part. Against measurements, r²SCAN's electronic permittivity was typically 5% off (HSE06's 2%), at worst 31% high or 66% low, and the top frequency 3%. Across 120 crystals, r²SCAN's static permittivity was typically 4% off below 20, and 21% above. Our DFT code gives the electrons' response and force constants. A repeat uses VASP. Our own scripts take slopes where runs give only forces or Berry phases, impose symmetry and sum rules, find the modes, and apply Gonze and Lee's formulas."}, "notes": ["Our DFT code calculated the response to a field and the vibrations at Γ by perturbation theory in HSEsol, for the relaxed crystal."], "structure": {"cell": {"a": 5.588}, "sites": [["Rb", "4a", 0, 0, 0], ["F", "4b", 0.5, 0.5, 0.5]], "relaxed_in": "HSEsol", "starting_structure": "a measured one from the Crystallography Open Database"}, "values": {"electronic_permittivity": 2.03, "static_permittivity": 6.6, "refractive_index": 1.425, "birefringence": 0, "lowest_optical_vibration_at_Γ_in_cm⁻¹": 152, "highest_vibration_at_Γ_without_the_longitudinal_shift_in_cm⁻¹": 152, "highest_vibration_at_Γ_with_the_longitudinal_shift_in_cm⁻¹": 274}, "notes_on_the_results": {"notes": ["Electronic permittivity ε∞, with the ions held: 2.03. Well below the gap and above the vibrations, the mean gives a refractive index of 1.425.", "Born charges in e, as means over directions: Rb +1.21, F −1.21.", "Static permittivity, with the ions free and the cell held: 6.58. The ions' part comes from the vibration at 152 cm⁻¹, whose kinetic energy is 82% F and 18% Rb.", "Optical vibrations at Γ, without the longitudinal shift, in cm⁻¹: 152* (×3). Those marked * are infrared-active. With the field that a long polar wave brings, the highest frequency in any direction is 274 cm⁻¹."]}, "run_times": {"this_calculation": ["Our DFT code, HSEsol DFPT Γ-point phonons with their ground state (2 atoms, 6×6×6 k-mesh): 18 s on 16 vCPUs (Intel Xeon).", "Our DFT code, HSEsol single point (2 atoms, 4×4×4 k-mesh): 2 s on 16 vCPUs (Intel Xeon).", "Our DFT code, HSEsol DFPT permittivity and Born charges with their ground state (2 atoms, 4×4×4 k-mesh, 4×4×4 k-mesh for the field's response in a reduced basis, 3×3×3 k-mesh for the exact exchange in that response): 20 s on 16 vCPUs (Intel Xeon).", "Together these used 11 vCPU-minutes."]}}